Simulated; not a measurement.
{"formula": "KV(HPO3)2", "space_group": "Cmc2_1", "property": "a calculation that gave no result", "of": {"calculation": "magnetocrystalline anisotropy", "settings": {"functional": "r2SCAN", "self-consistent": false}}, "method": {"name": "magnetocrystalline anisotropy, for the crystal as relaxed in r²SCAN+U (U = 1 eV on V)", "program": "dft"}, "notes": ["The remaining notes are on the crystal's structure and ground state.", "In our tests on oxides, the gap in r²SCAN with a U missed measured ones by 0.5 eV on average, and was about as often too wide as too narrow.", "r²SCAN+U can choose the wrong magnetic order, or give one to a crystal that really has none.", "With a U, an order of the d orbitals can distort a crystal far more than it really does."], "caution": "The crystal's structure or ground state is in some doubt; see the notes after the results.", "structure": {"cell": {"a": 5.318, "b": 9.311, "c": 12.186}, "sites": [["K", "4a", 0, 0.1646, 0], ["V", "4a", 0, 0.1683, 0.2954], ["H", "4a", 0, 0.1674, 0.5506], ["H", "4a", 0, 0.4984, 0.7386], ["P", "4a", 0, 0.1661, 0.6649], ["P", "4a", 0, 0.4978, 0.8527], ["O", "4a", 0, 0.0089, 0.6975], ["O", "4a", 0, 0.3472, 0.394], ["O", "8b", 0.2358, 0.4175, 0.8924], ["O", "8b", 0.2383, 0.2463, 0.6983]], "relaxed_in": "r²SCAN+U (U = 1 eV on V)", "starting_structure": "a calculated one from the Materials Cloud three-dimensional crystals database, as copied in the data set Massive Atomic Diversity"}, "ground_state": {"method": "r²SCAN+U", "program": "dft", "energy_above_hull_meV_per_atom": 0, "magnetic_order": "ferromagnetic", "kind_of_order_is_decided_in_this_method": false}, "notes_on_the_results": {"notes": ["The anisotropy is not settled, since the spins' response to spin–orbit coupling comes out unstable in second variation. Self-consistent runs, which don't need that response, weren't made. An unstable response may be the method's fault, or the calculated collinear order may be no minimum.", "The remaining notes are on the crystal's structure and ground state.", "The crystal's relaxation began in space group P6_3mc with 24 atoms in the primitive cell, and didn't keep that symmetry.", "The magnetic order is undecided, since the lowest states are too close to rank with confidence.", "The gap depends on the order: in r²SCAN+U and on the same k-points, another state, with opposed spins and no net moment, has a gap that is 0.33 eV wider."]}, "run_times": {"this_calculation": ["r²SCAN single point with force-theorem magnetic anisotropy, stopped by an error, 3 runs (24 atoms, 30 k-points, spin-polarised): 62 to 99 s each on 16 vCPUs (AMD EPYC), summing to 4.0 min.", "r²SCAN single point (24 atoms, 30 k-points, spin-polarised): 62 s on 4 vCPUs (AMD EPYC).", "r²SCAN single point (24 atoms, 75 k-points, spin-polarised): 31 s on 16 vCPUs (AMD EPYC).", "pymatgen, Ewald sums of magnetic dipoles: 2 s on 4 vCPUs (Intel Xeon).", "Together these used 76 vCPU-minutes."]}}